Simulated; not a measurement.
{"material": "amorphous SiO₂/largely crystalline HfO₂ with an oxide layer of 75% Ag and 25% B", "family": "dipole layers between amorphous silica and largely crystalline hafnia", "design": {"dopant": "B", "codopant": "Ag", "share": 75}, "added_cations_1e14_per_cm2": {"Ag": 5.44, "B": 1.81}, "method": "Learned potentials made this structure. NEP89 quenched the two films, and PET-MAD relaxed them, and then, with every mass set to 25 u, melted the middle of the stack at 5000 K, held it at 3200 K for 4.5 ps, cooled it to 1400 K in 9 ps and then to 100 K, and relaxed it. r²SCAN at 500 eV (PAW, Γ point, dipole correction) then relaxed it for up to 12 steps, towards 0.12 eV/Å. Atoms tagged 0 stayed where the potentials put them, and those tagged 2 moved as one body. The undoped stacks' and crystalline oxides' values were calculated beforehand in the DFT code, with the same PAW files. A threshold shift is the vacuum step of a blank, which is the same stack with a layer of HfO₂, less this stack's.", "check_against_measurements": "This method missed its check: for six elements, differences between mean shifts were 0.32 V off, where 0.25 was allowed and predicting no change gives 0.44. That supports a large change's direction, and not its size. The other quantities are unchecked. No measured shift was compared for Ag. No measured shift was compared for B.", "limits": "There is no silicon channel, gate metal or fixed charge, and the layer was put at the interface by hand. The potentials have no explicit long-range electrostatics. PET-MAD's energies favour large dipoles more than r²SCAN's do, so it probably exaggerates differences between layers. The slab's free faces can set its gap. The melt's height is fixed by an assumed volume for each oxide, which the added thickness mostly repeats.", "note": "This is one small glass. Its step scatters from glass to glass by 0.6 to 1.2 V, depending on the layer, so only the mean of many is a prediction. A state's shares are as the DFT code divides it among the atoms, and another division would give other shares.", "zero_of_the_shifts": "The blank only adds HfO₂ to HfO₂, which should shift nothing, yet its vacuum step lies 0.26 ± 0.05 V from that of the stack with no layer, for an unknown cause. So the zero of these shifts is unsure by about that much, and those from the blank were mostly more negative than the measured ones.", "threshold_shift_of_all_cells_V": {"mean": -0.777, "standard_error": 0.094, "cells": 124, "mean_from_the_stack_with_no_layer": -0.51}, "r2SCAN": {"vacuum_step_hafnia_less_silica_eV": -0.798, "slab_gap_eV": 2.625, "highest_filled_state_shares": {"O": 0.42, "Si": 0.01, "Hf": 0.02, "Ag": 0.55, "B": 0.0}, "lowest_empty_state_shares": {"O": 0.45, "Si": 0.05, "Hf": 0.03, "Ag": 0.46, "B": 0.01}, "threshold_shift_V": -1.024, "largest_force_left_eV_per_angstrom": 0.091, "dopants": {"Ag": {"effective_coordination_number": 3.26, "oxygen_bond_angstrom": 2.345, "share_of_its_oxygens_on_Si": 0.56, "share_of_its_oxygens_on_Hf": 0.69}, "B": {"effective_coordination_number": 2.99, "oxygen_bond_angstrom": 1.373, "share_of_its_oxygens_on_Si": 0.0, "share_of_its_oxygens_on_Hf": 1.0}}, "Si_O_Si_bridges": 43, "oxygens_on_one_Si": 10, "O_O_bonds": 0}, "structure_from_the_learned_potentials": {"cell_angstrom": [10.5, 10.5, 28.0], "elements": "O O Si O O O O O O Si Si Si Si O O Si O Si O O O Si Si O O Si O O Si O O O O Si O Si Si O O Si O O O O O O O O Si O O O Si O O O O Si Si Si Si O Si Si O O O O O Si O O Hf O O Hf O Hf Hf O O O Hf Hf O O Hf O Hf O Hf O O O Hf O Hf O O O O O Hf O O O O O O O O O O O O O O O O Hf O O Hf Hf O O O Hf O O Hf Hf O O O Hf O O Hf Hf O Hf Hf Hf Ag O O B O B Ag Ag O Ag O Ag O Ag", "tags": "11001001010010001110111011101010100111100110100101100101011000010011101021212121212121112222221211111221222211121111211111121122221122221221212211111111111111", "positions_angstrom": [[10.18, 2.921, 18.761], [8.974, 6.883, 10.829], [0.344, 5.976, 5.984], [9.718, 9.804, 5.172], [2.876, 2.206, 8.816], [4.152, 6.838, 7.671], [7.251, 0.693, 5.057], [8.978, 4.233, 10.803], [0.529, 8.757, 7.291], [7.033, 10.019, 11.14], [0.458, 9.596, 8.663], [3.5, 6.407, 6.244], [6.535, 5.996, 13.15], [6.832, 5.11, 6.534], [0.654, 3.058, 7.716], [5.507, 4.121, 6.402], [6.999, 10.274, 9.544], [9.477, 8.387, 10.916], [7.783, 5.578, 8.919], [6.113, 8.684, 7.676], [10.347, 3.058, 12.692], [4.154, 3.267, 9.162], [8.08, 5.56, 10.522], [4.323, 5.068, 5.787], [0.371, 8.272, 11.733], [1.668, 9.218, 11.443], [5.205, 4.968, 13.423], [5.189, 3.599, 7.91], [1.248, 2.069, 8.832], [5.562, 2.706, 5.53], [6.79, 5.782, 11.508], [8.28, 10.356, 7.26], [6.665, 0.94, 11.834], [6.818, 10.139, 7.943], [4.544, 0.043, 5.14], [10.308, 2.609, 14.246], [5.106, 3.456, 14.136], [5.908, 8.933, 11.602], [9.65, 9.044, 9.448], [5.759, 1.071, 5.694], [3.595, 9.379, 7.291], [6.14, 7.384, 13.901], [5.121, 2.507, 10.258], [9.48, 6.137, 6.914], [4.194, 0.309, 11.268], [8.721, 3.647, 7.264], [3.735, 7.748, 5.282], [1.641, 9.398, 9.806], [0.486, 8.895, 5.657], [0.57, 2.538, 10.235], [0.957, 5.002, 11.307], [1.92, 6.02, 6.462], [4.563, 8.34, 8.095], [0.481, 8.93, 14.694], [1.916, 9.595, 5.212], [3.57, 4.596, 9.788], [0.292, 7.362, 5.088], [4.387, 9.197, 11.117], [5.168, 1.592, 11.573], [8.717, 0.44, 5.789], [3.476, 9.358, 5.662], [0.119, 4.393, 5.505], [10.071, 3.192, 6.499], [10.492, 3.714, 11.23], [9.642, 1.796, 5.787], [0.574, 0.648, 8.287], [4.349, 8.589, 9.637], [1.549, 0.022, 12.366], [4.765, 2.404, 12.911], [8.234, 5.179, 7.401], [8.439, 9.406, 11.675], [5.866, 0.78, 7.29], [6.634, 5.782, 21.416], [8.96, 6.147, 16.842], [4.886, 6.895, 21.126], [5.268, 6.19, 18.14], [6.633, 4.409, 22.889], [4.704, 2.696, 18.882], [1.387, 3.118, 22.517], [1.16, 6.314, 17.42], [3.136, 4.409, 22.887], [8.498, 8.428, 15.723], [8.386, 8.368, 22.512], [2.625, 2.362, 16.463], [1.388, 9.624, 20.93], [6.22, 5.922, 16.283], [8.131, 3.341, 19.138], [2.814, 0.371, 15.591], [3.134, 5.782, 21.414], [3.135, 9.659, 22.889], [10.136, 0.535, 21.413], [10.135, 4.412, 22.889], [3.136, 1.968, 22.943], [6.636, 7.218, 22.941], [1.086, 9.725, 18.719], [1.387, 4.373, 20.933], [8.576, 6.917, 18.626], [10.051, 5.589, 19.367], [0.885, 6.159, 15.164], [4.324, 1.45, 17.358], [1.347, 2.291, 14.759], [8.384, 4.373, 20.934], [8.386, 3.118, 22.516], [1.575, 4.221, 16.644], [10.136, 1.97, 22.941], [3.135, 7.218, 22.939], [4.886, 1.647, 21.126], [10.136, 7.221, 22.94], [6.53, 3.185, 14.845], [9.99, 8.368, 18.287], [6.62, 2.093, 19.382], [8.384, 9.623, 20.928], [5.58, 9.708, 16.089], [6.808, 7.724, 18.026], [7.895, 5.492, 13.853], [3.038, 10.199, 18.928], [8.385, 6.898, 21.125], [3.166, 5.743, 19.274], [6.979, 5.499, 19.278], [7.896, 4.635, 15.738], [1.717, 8.922, 17.028], [10.136, 0.601, 19.288], [1.208, 0.165, 14.305], [6.635, 0.532, 21.416], [7.776, 3.464, 17.301], [5.016, 4.248, 17.863], [10.135, 9.661, 22.882], [1.387, 8.368, 22.513], [4.885, 9.62, 20.932], [1.387, 1.65, 21.126], [6.574, 7.974, 15.885], [1.495, 4.738, 18.788], [4.886, 4.371, 20.931], [6.636, 1.968, 22.942], [6.636, 9.659, 22.888], [4.886, 8.366, 22.515], [0.984, 1.188, 17.553], [8.385, 1.649, 21.125], [3.135, 0.533, 21.417], [10.486, 7.804, 16.25], [1.385, 6.898, 21.124], [3.727, 9.714, 17.046], [10.135, 5.784, 21.417], [4.886, 3.117, 22.515], [3.183, 4.869, 12.014], [4.286, 7.667, 17.039], [9.529, 3.646, 15.141], [0.107, 1.661, 18.498], [3.861, 3.456, 15.175], [1.209, 5.505, 16.31], [3.778, 5.904, 15.508], [10.325, 5.929, 13.194], [2.664, 3.019, 18.599], [8.202, 10.041, 14.215], [3.099, 8.507, 11.829], [6.316, 1.163, 15.659], [9.841, 1.04, 14.272], [1.739, 5.676, 9.212]]}, "structure_after_r2SCAN": {"cell_angstrom": [10.5, 10.5, 28.0], "elements": "O O Si O O O O O O Si Si Si Si O O Si O Si O O O Si Si O O Si O O Si O O O O Si O Si Si O O Si O O O O O O O O Si O O O Si O O O O Si Si Si Si O Si Si O O O O O Si O O Hf O O Hf O Hf Hf O O O Hf Hf O O Hf O Hf O Hf O O O Hf O Hf O O O O O Hf O O O O O O O O O O O O O O O O Hf O O Hf Hf O O O Hf O O Hf Hf O O O Hf O O Hf Hf O Hf Hf Hf Ag O O B O B Ag Ag O Ag O Ag O Ag", "tags": "11001001010010001110111011101010100111100110100101100101011000010011101021212121212121112222221211111221222211121111211111121122221122221221212211111111111111", "positions_angstrom": [[10.139, 2.386, 18.471], [8.863, 6.879, 10.832], [0.344, 5.976, 5.984], [9.718, 9.804, 5.172], [2.897, 2.158, 8.726], [4.152, 6.838, 7.671], [7.251, 0.693, 5.057], [9.007, 4.215, 10.725], [0.529, 8.757, 7.291], [7.03, 9.976, 11.142], [0.458, 9.596, 8.663], [3.5, 6.407, 6.244], [6.462, 5.751, 13.034], [6.832, 5.11, 6.534], [0.654, 3.058, 7.716], [5.507, 4.121, 6.402], [6.996, 10.237, 9.544], [9.451, 8.352, 10.889], [7.771, 5.586, 8.891], [6.113, 8.684, 7.676], [10.357, 2.946, 12.587], [4.144, 3.223, 9.129], [8.06, 5.512, 10.482], [4.323, 5.068, 5.787], [0.372, 8.143, 11.634], [1.682, 9.075, 11.363], [5.132, 4.734, 13.29], [5.189, 3.599, 7.91], [1.275, 2.058, 8.799], [5.562, 2.706, 5.53], [6.72, 5.632, 11.4], [8.28, 10.356, 7.26], [6.615, 0.894, 11.804], [6.818, 10.139, 7.943], [4.544, 0.043, 5.14], [10.312, 2.362, 14.084], [5.024, 3.224, 14.004], [5.922, 8.868, 11.612], [9.647, 9.038, 9.435], [5.759, 1.071, 5.694], [3.595, 9.379, 7.291], [6.076, 7.12, 13.798], [5.104, 2.422, 10.188], [9.48, 6.137, 6.914], [4.165, 0.188, 11.158], [8.721, 3.647, 7.264], [3.735, 7.748, 5.282], [1.67, 9.312, 9.742], [0.486, 8.895, 5.657], [0.633, 2.534, 10.2], [0.951, 4.997, 11.296], [1.92, 6.02, 6.462], [4.563, 8.34, 8.095], [0.365, 8.62, 14.555], [1.916, 9.595, 5.212], [3.528, 4.528, 9.77], [0.292, 7.362, 5.088], [4.4, 9.087, 11.112], [5.111, 1.48, 11.477], [8.717, 0.44, 5.789], [3.476, 9.358, 5.662], [0.119, 4.393, 5.505], [10.071, 3.192, 6.499], [10.515, 3.692, 11.177], [9.642, 1.796, 5.787], [0.574, 0.648, 8.287], [4.369, 8.484, 9.64], [1.536, -0.136, 12.294], [4.58, 2.222, 12.796], [8.234, 5.179, 7.401], [8.45, 9.387, 11.664], [5.866, 0.78, 7.29], [6.615, 5.153, 21.15], [8.935, 5.724, 16.659], [4.866, 6.267, 20.859], [5.244, 5.723, 17.939], [6.614, 3.78, 22.622], [4.679, 2.251, 18.72], [1.368, 2.49, 22.25], [1.131, 5.893, 17.231], [3.117, 3.781, 22.621], [8.451, 7.999, 15.618], [8.366, 7.74, 22.246], [2.636, 1.983, 16.266], [1.369, 8.995, 20.663], [6.18, 5.525, 16.109], [8.102, 2.832, 18.818], [2.811, 0.001, 15.371], [3.115, 5.153, 21.147], [3.116, 9.03, 22.622], [10.116, -0.093, 21.146], [10.116, 3.783, 22.622], [3.116, 1.34, 22.676], [6.616, 6.59, 22.675], [1.112, 9.221, 18.483], [1.368, 3.744, 20.666], [8.56, 6.462, 18.454], [10.006, 5.031, 19.111], [0.931, 5.779, 14.954], [4.303, 1.008, 17.169], [1.329, 1.968, 14.597], [8.364, 3.745, 20.667], [8.366, 2.489, 22.249], [1.534, 3.81, 16.438], [10.116, 1.342, 22.674], [3.115, 6.589, 22.672], [4.866, 1.018, 20.859], [10.116, 6.593, 22.674], [6.473, 2.893, 14.612], [10.006, 7.882, 18.09], [6.599, 1.604, 19.117], [8.364, 8.994, 20.662], [5.6, 9.393, 15.948], [6.792, 7.268, 17.92], [7.829, 5.199, 13.693], [3.04, 9.76, 18.757], [8.366, 6.269, 20.858], [3.142, 5.227, 19.023], [6.979, 4.955, 19.017], [7.856, 4.274, 15.555], [1.76, 8.474, 16.793], [10.129, 0.069, 19.024], [1.125, -0.136, 14.208], [6.616, -0.096, 21.149], [7.719, 2.946, 16.989], [5.019, 3.772, 17.68], [10.115, 9.033, 22.615], [1.367, 7.74, 22.246], [4.866, 8.991, 20.665], [1.368, 1.021, 20.859], [6.506, 7.612, 15.784], [1.443, 4.258, 18.532], [4.867, 3.742, 20.664], [6.617, 1.34, 22.675], [6.617, 9.031, 22.621], [4.867, 7.737, 22.248], [0.981, 0.686, 17.288], [8.366, 1.021, 20.858], [3.116, -0.096, 21.15], [10.457, 7.38, 16.057], [1.366, 6.27, 20.857], [3.738, 9.366, 16.836], [10.115, 5.155, 21.15], [4.867, 2.489, 22.248], [3.132, 4.865, 11.999], [4.352, 7.295, 16.831], [9.548, 3.385, 15.006], [0.086, 1.132, 18.228], [3.831, 3.198, 15.086], [1.202, 5.104, 16.108], [3.639, 5.709, 15.264], [10.068, 5.834, 13.128], [2.634, 2.556, 18.35], [8.248, 9.79, 14.366], [3.105, 8.37, 11.797], [6.281, 0.905, 15.534], [9.784, 0.813, 14.053], [1.739, 5.674, 9.218]]}, "run_times": ["melt and quench of 2 cells with the learned potential PET-MAD, 64 runs (158 atoms): 3,214 to 6,331 s each on 4 vCPUs (AMD EPYC, Intel Xeon).", "r²SCAN relaxation, 126 runs (158 atoms): 135 to 856 s each on 16 vCPUs (AMD EPYC, Intel Xeon).", "HSE06 single point, 4 runs (158 atoms): 378 to 540 s each on 16 vCPUs (AMD EPYC)."]}